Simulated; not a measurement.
{"formula": "Rb2Te3", "space_group": "Pnma", "property": "point defect", "of": {"defect": "F on Te's site", "site": ["Te", "4c", 0.2413, 0.25, 0.7822]}, "method": {"name": "DD-RSH-CAM supercell at one k-point, with the atoms held where r²SCAN+rVV10 left them after a search in PBEsol, and corrected for its size", "program": "VASP 6.6.1, with our DFT code for the band gap and the permittivities, and pydefect 0.10.1 for the correction", "known_error": "Seventeen donors' levels were 0.19 eV from measured ones on average, but the six deeper than 0.1 eV were 0.4 off and the worst 1.7."}, "notes": ["Charges from +1 to −1 were calculated, in a supercell of 60 atoms whose images lie 10.6 Å apart. There, at one mean-value k-point, away from Γ, VASP relaxed 13 defect structures with PBEsol, and then, with r²SCAN+rVV10, the best at each charge that the defect held. A relaxation stops, often at its first step in the second functional, once it is predicted to gain under 4 meV more in the first or 8 meV in the second, and that gain is counted. One that runs out of steps may have up to 50 meV left. The size correction (after Kumagai and Oba) uses a static permittivity of 5.3 to 17.6 by axis. Of three sites it is on the one that is lowest at a charge of +1, by 0.06 and 0.64 eV in PBEsol. Its other charges were started only there, and on another site its levels may differ.", "VASP then ran DD-RSH-CAM on four of the defect's structures and on the perfect cell, with the atoms held. Those are the states that were stable in r²SCAN or might become so, and the hybrid hasn't tested any other charge. The valence-band top is the perfect cell's highest level, moved by r²SCAN's step from its k-point to the true top, and the gap of 1.6 eV is DD-RSH-CAM's by our DFT code. These values leave out spin–orbit coupling, which hardly changes the ground state's gap. DD-RSH-CAM's share of exact exchange falls from 100% at short range to 13% at long range, which is the inverse of the crystal's electronic permittivity, and is half way between at 0.4 Å.", "Only the nearest neighbours are listed, so longer bonds may be left out.", "The remaining notes are on the crystal's structure and ground state.", "Without spin–orbit coupling, a narrow gap in r²SCAN+rVV10 of a compound of Sb, Te, Hg or Tl can be too wide as well as too narrow."], "caution": "Some of these results are doubtful; see the notes after them.", "structure": {"cell": {"a": 16.203, "b": 10.618, "c": 4.646}, "sites": [["Rb", "8d", 0.1234, 0.0314, 0.2188], ["Te", "4c", 0.0139, 0.25, 0.7024], ["Te", "4c", 0.2413, 0.25, 0.7822], ["Te", "4c", 0.376, 0.25, 0.1744]], "relaxed_in": "r²SCAN+rVV10", "starting_structure": "a measured one from the Crystallography Open Database"}, "values": {"host_band_gap_eV": 1.63, "stable_charges": [1, 0, -1], "transition_levels": [{"charges": "+1/0", "above_valence_band_eV": 0.55, "below_conduction_band_eV": 1.08}, {"charges": "0/-1", "above_valence_band_eV": 0.82, "below_conduction_band_eV": 0.81}]}, "ground_state": {"method": "r²SCAN+rVV10", "program": "our DFT code", "energy_above_hull_meV_per_atom": 0, "magnetic_order": "none"}, "notes_on_the_results": {"notes": ["As the Fermi level rises through the gap, the defect's charge goes from +1 to 0, then −1. (+1/0) lies 0.55 eV above the valence-band top and 1.08 eV below the conduction-band bottom. (0/−1) lies 0.82 eV above the valence-band top and 0.81 eV below the conduction-band bottom.", "Counting from the valence-band top, the study from r²SCAN+rVV10's energies, in HSE06's gap of 1.4 eV, has (+1/0) unsettled at 0.36 eV; (0/−1) at 0.66 eV. That puts (0/−1) 0.72 eV below HSE06's conduction-band bottom. That study's energy at a charge of 0 isn't plain r²SCAN's, whose self-interaction tends to spread a carrier. The trapped hole's energy is taken from its orbital, as calculated in the same structure without that carrier.", "At a charge of +1, it has 1 Te at 2.29 Å, where Te had 1 Te at 2.84 Å, and lies 1.1 Å off the site. At a charge of 0, with one unpaired electron and 79% of the atoms' spin on two Te, it has 3 Rb at 2.64 Å, where Te had 1 Te at 2.84 Å (of which 1 Te is now 3.93 Å away), and lies 1.6 Å off the site. At a charge of −1, it has 3 Rb at 2.57 to 2.61 Å, where Te had 1 Te at 2.84 Å (of which 1 Te is now 3.97 Å away), and lies 1.8 Å off the site.", "With self-interaction taken out, the study in r²SCAN traps a hole 0.66 eV from the valence-band top, at a charge of 0. Methods can differ by half an eV or more on such a carrier, even on one structure."]}, "run_times": {"this_property": ["Our DFT code, r²SCAN DFPT permittivity and Born charges with their ground state (20 atoms, 36 k-points, further k-points of its own for the field's response): 5.0 min on 16 vCPUs (AMD EPYC).", "Our DFT code, RPA@r²SCAN dielectric matrix at one q-point with its ground state (20 atoms, 2 k-points, 3,334 empty bands, 100 eV screening cutoff): 7.0 min on 16 vCPUs (Intel Xeon).", "Our DFT code, DD-RSH-CAM single point (20 atoms, 10 k-points): 94 s on 32 vCPUs (AMD EPYC).", "Our DFT code, DD-RSH-CAM's screened stand-in single point with band energies (20 atoms, 10 k-points, bands at 4 k-points): 3.2 min on 32 vCPUs (Intel Xeon).", "Our DFT code, r²SCAN single point, 2 runs (20 atoms): 14 s (16 k-points) and 23 s (48 k-points) on 4 vCPUs.", "Our DFT code, r²SCAN single point with band energies, 4 runs (20 atoms, 36 k-points): from 42 s (bands at 4 k-points) to 93 s (bands at 19 k-points) on 4 vCPUs, summing to 5.1 min.", "Our DFT code, HSE06 single point with band energies (20 atoms, 10 k-points, bands at 4 k-points): 2.5 min on 32 vCPUs (Intel Xeon).", "Our DFT code, r²SCAN single point with band energies (20 atoms, 30 k-points, bands at 4 k-points): 60 s on 4 vCPUs (Intel Xeon).", "Our DFT code, r²SCAN DFPT Γ-point phonons, permittivity and Born charges with their ground state (20 atoms, 36 k-points, 108-point k-mesh for the density and further k-points of its own for the field's response): 11 min on 16 vCPUs (Intel Xeon).", "pydefect, finite-size charge corrections, 30 runs: 2 to 10 s each on 4 vCPUs (AMD EPYC), summing to 2.0 min.", "Its runs, timed or not, include those on the perfect crystal, and the semilocal search for the defect's structures."]}}